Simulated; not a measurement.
{"formula": "Sr2Sc2Bi2As", "space_group": "I4/mmm", "property": "relaxed structure and formation energy", "method": {"name": "r²SCAN+rVV10", "program": "our DFT code"}, "notes": ["A learned potential took the relaxation's first steps, and DFT finished it. No distortion of lower symmetry was looked for, except any that an order of spins or orbitals brings, so the crystal may be unstable against one.", "The values with spin–orbit coupling rest on a further run, with no atom moved. All the others leave it out. In our tests on six compounds, our DFT code and VASP differed by 0.01 eV per atom on average in the coupling's effect on the formation energy.", "The hull is built from a list of measured and predicted phases of these elements, in the same method. Most of those were relaxed by a learned potential and then loosely by DFT, which in a few left the potential's cell as it was.", "In our tests the cohesive energies of 22 transition metals missed by 0.4 eV per atom on average, and a compound carries its elements' errors in proportion.", "Without spin–orbit coupling, which lowers free atoms of Tl, Pb, Bi and Po, the cohesive energy is too high.", "Our list of phases has no other structure of this formula, so none was compared."], "values": {"formation_energy_eV_per_atom": -1.095, "energy_above_hull_meV_per_atom": 82, "cohesive_energy_eV_per_atom": 4.02, "band_gap_eV": 0.0, "states_at_fermi_level_per_eV_per_atom": null, "unenhanced_sommerfeld_coefficient_mJ_per_K2_per_mol_of_atoms": null, "density_g_per_cm3": 5.79, "volume_Å3_per_atom": 31.03, "magnetic_order": "none", "formation_energy_with_spin_orbit_eV_per_atom": -1.075, "band_gap_with_spin_orbit_eV": 0.0, "states_at_fermi_level_with_spin_orbit_per_eV_per_atom": null, "dimensions_of_bonding": 3, "is_polar": false, "nearest_neighbours_Å": {"Sc–As": 2.52, "Sr–As": 2.99, "Sc–Bi": 3.3}, "neighbours": {"Sr": "1 As at 2.99 Å and 5 Bi (1 at 3.43 and 4 at 3.66 Å)", "Sc": "2 As at 2.52 Å (180° apart), 4 Bi at 3.30 Å and 4 Sc at 3.56 Å", "Bi": "4 Sc at 3.30 Å and 5 Sr (1 at 3.43 and 4 at 3.66 Å)", "As": "4 Sc at 2.52 Å and 2 Sr at 2.99 Å [AsSc₄Sr₂ octahedron]"}, "shortest_distances_of_other_pairs_Å": {"Sr–Sc": 3.91}, "lowest_mixture_of_other_formulas": [{"formula": "Sr3Bi2", "space_group": "R-3", "share_of_atoms": 0.408, "formation_energy_eV_per_atom": -1.116, "structure_is_by_analogy": true}, {"formula": "ScAs", "space_group": "Fm-3m", "share_of_atoms": 0.245, "formation_energy_eV_per_atom": -1.612, "structure_is_from": "the Materials Project"}, {"formula": "Sr2Sc3Bi4", "space_group": "P2_1/c", "share_of_atoms": 0.184, "formation_energy_eV_per_atom": -0.942, "structure_is_by_analogy": true}, {"formula": "Sc5Bi2As", "space_group": "Pnma", "share_of_atoms": 0.163, "formation_energy_eV_per_atom": -0.939, "structure_is_by_analogy": true}], "energy_above_that_mixture_meV_per_atom": 82}, "structure": {"cell": {"a": 5.04, "c": 17.101}, "sites": [["Sr", "4e", 0, 0, 0.1746], ["Sc", "4c", 0, 0.5, 0], ["Bi", "4e", 0, 0, 0.3752], ["As", "2a", 0, 0, 0]], "relaxed_in": "r²SCAN+rVV10", "before_relaxation": {"source": "a calculated one from the Alexandria database", "space_group": "I4/mmm", "cell": {"a": 5.09, "c": 17.236}, "sites": [["Sr", "4e", 0, 0, 0.1745], ["Sc", "4c", 0, 0.5, 0], ["Bi", "4e", 0, 0, 0.3759], ["As", "2a", 0, 0, 0]]}}, "notes_on_the_results": {"notes": ["The formation energy is relative to fcc Sr (ferromagnetic in r²SCAN+rVV10, unlike the real metal; the moments lower that metal by about 8 meV per Sr atom), hcp Sc (ferromagnetic in r²SCAN+rVV10, unlike the real metal; the moments lower that metal by about 40 meV per Sc atom), rhombohedral Bi and grey As.", "No lower state came from starting with parallel or opposed spins.", "No value is given for the states at the Fermi level or the Sommerfeld coefficient, since the states vary too steeply with energy there for an average to describe them."], "on_the_method": {"known_error": "On compounds with a large volume per atom in our tests, it missed measured formation enthalpies by 0.06 eV per atom and volumes by 1.7% on average. Its competing phases and elements may have used any of our builds. Put on one zero, their energies agreed within 0.13 meV per atom in nine of ten, but about one magnetic run in fifty ended in another state."}}, "run_times": {"relaxation_and_ground_state": ["The learned potential PET-MAD, first guess at the structure, which DFT may not use (7 atoms): 9 s on 4 vCPUs (Intel Xeon).", "Our DFT code, r²SCAN+rVV10 single point, 7 runs (7 atoms): from 7 s (147 k-points, light settings) to 19 s (75 k-points, spin-polarised) on 4 vCPUs (AMD EPYC), summing to 95 s.", "Our DFT code, r²SCAN+rVV10 single point, 3 runs (14 atoms, 72 k-points, spin-polarised, light settings): 6 to 10 s each on 16 vCPUs (AMD EPYC), summing to 25 s.", "Our DFT code, r²SCAN+rVV10 relaxation (7 atoms, 243 k-points, 5 steps): 10 s on 16 vCPUs (AMD EPYC).", "Our DFT code, r²SCAN+rVV10 single point with band energies (7 atoms, 243 k-points, bands at 111 k-points): 9 s on 16 vCPUs (AMD EPYC).", "Our DFT code, r²SCAN+rVV10 single point with density of states (7 atoms, 147 k-points, 1,176-point k-mesh for the density of states): 9 s on 16 vCPUs (AMD EPYC).", "Our DFT code, r²SCAN+rVV10+SOC single point with density of states (7 atoms, 147 k-points, 1,176-point k-mesh for the density of states): 24 s on 16 vCPUs (AMD EPYC).", "Together these used 27 vCPU-minutes."]}}